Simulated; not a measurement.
{"property": "hyperfine couplings of a paramagnetic defect, as ESR and ENDOR would see them", "host": "wurtzite AlN", "formula": "AlN", "defect": "Co on a site of Al", "symbol": "Co_Al", "charge": 1, "spin_S": "5/2", "method": "Every coupling is calculated by DFT, and not measured, in the plane-wave PAW program VASP 6.6.1 (a patched build), with the tensors as in Szász, Hornos, Marsman and Gali (Phys. Rev. B 88, 075202). Each is under its method's name: the screened hybrid HSE06; DD-PBE0, an unscreened hybrid with a share of 1/ε∞ = 0.236 of exact exchange (with ε∞ from r²SCAN in our DFT code); the meta-GGA r²SCAN; or the GGA PBEsol. With less exact exchange a trapped carrier tends to spread further. The cell has 160 sites, on r²SCAN's lattice from our DFT code, with the Γ point alone, a cutoff of 400 eV and the PAW files Al_GW, Co_pv and N. The starting structure and the spin came from an earlier search over sites, shapes and spins, in r²SCAN and HSE06 in our DFT code. HSE06 relaxed it at that spin, aiming at forces under 0.05 eV/Å. Each method was then made self-consistent at that one structure and spin, from HSE06's orbitals. To show the one k-point's error, which is probably smaller in the hybrids, PBEsol was also run on a 2×2×2 Monkhorst–Pack mesh. The contact term includes VASP's perturbative term for the core's polarisation at Co and N, which VASP finds with a GGA's potential in every method. It leaves out the frozen core's polarisation at Al. No zero-field splitting is given, since this method can't give one for spins on heavier atoms or on separate anions. The calculation is scalar-relativistic, with no spin–orbit coupling, and so has no g shift and no orbital term. It has no vibrations either. Nuclear spins, moments and abundances are from EasySpin's table, after Stone (IAEA INDC(NDS)-0658 and 0650).", "lab_check": "For transition-metal guests' own nuclei, the method missed its check against 28 measured couplings: HSE06's median error in a coupling's size was 39%, with 8 within 30%. DD-PBE0's was 39%, r²SCAN's 51% and PBEsol's 48%. Even the 16 d³ and d⁵ ions of V to Fe, which have little orbital moment, were all too small in size in HSE06, by 30 to 57%. The 5 d⁷ and d⁸ ions of Co, Ni and Cu, whose orbital term is left out, were all too large, by 15 to 216%. For nuclei other than transition-metal guests' own, the method passed its check against 73 measured couplings of 45 centres: HSE06's median error in a coupling's size was 7%, with 65 within 30%. DD-PBE0's was 7%, r²SCAN's 10% and PBEsol's 19%. HSE06's median error in 16 measured quadrupole couplings' sizes was 8%, and 58 of 71 centres had the point group of their source's model. Signs weren't checked, and many of the measured values were read from abstracts or from others' tables. Another 8 measured centres have no finished calculation.", "known_error": "In tests in HSE06 on a few centres, the largest coupling of the atom with the most spin changed by up to 7% in a cell twice as large (5 centres, in SiC, AlN, Si₃N₄ and HfO₂), by up to 3% with a higher cutoff and finer grids (9 centres), and by under 1% when relaxed further (10). In the first two of those tests, weaker couplings changed by up to 11% and 6%. All of those were at the Γ point. For five more centres in smaller cells of InGaZnO₄, In₂O₃ and ZnO, three of them at a mean-value point, the higher cutoff and finer grids changed none by over 4%. In narrower gaps the spin reaches further, and the errors are larger: for Se⁺ in Si, in PBEsol, 512 sites on a mesh changed the nearest Si's coupling by about 20%, and a weaker one by over a factor of two. Each PAW file was tested on a few small radicals or free ions, against all-electron X2C in PySCF in the same functional, with the coupling's operator by our own code. Each isotope below has VASP's error in a for the worst test with s-like spin, and for the worst with pure p or d spin, whose a comes from polarisation alone, where there was such a test. Those errors are percentages of the all-electron HSE06 value, and a positive one lies on the side away from zero. With p or d spin, much of r²SCAN's and PBEsol's difference from HSE06 in a is this error in the core's treatment, so b and the atoms' spins compare the functionals more fairly. The field gradients weren't tested in that way. Quadrupole couplings of B, Zn, Ga, Ge and In may be somewhat off. Searching 47 defects again, with three times the random moves, found a state that was over 0.1 eV lower at 5 of their 154 stable charges (3%), all in oxides.", "definitions": "Couplings are for H = S·A·I, with the state's whole spin S, and include the sign of the isotope's magnetic moment. The isotropic part a is the contact term. The axial part b is half of the dipolar principal value of largest size, so an axial tensor has a + 2b along its axis and a − b across it. At g = 2, 28.0 MHz splits a line by 1 mT. Vzz is the electric field gradient's principal value of largest size, and η is |Vxx − Vyy|/|Vzz|. In the methods other than HSE06, b and Vzz are from the principal values whose axes lie nearest to HSE06's. An atom's spin is the net spin, in electrons, of all the space that is nearer to it than to any other atom, so a vacancy's is shared among its neighbours. The parts by angular momentum are those within its PAW sphere, which misses much of a diffuse orbital and can take in some of a neighbour's. Places are in Å from the defect's middle. They and the axes are in the Cartesian frame of the primitive cell below. A small v is a vacancy.", "notes": ["Another state, with Sz = 3/2, was relaxed too, and in HSE06 lies 0.22 eV above this one. That one has opposed spins, and so is a mixture of spin states, whose own energies usually lie further apart.", "Spin lies in the d shell of Co. Except in high-spin d⁵ and octahedral d³, the missing orbital term can change its couplings by up to a factor of three, or even their sign.", "The quadrupole coupling of Al may be somewhat too small, through its PAW file."], "structure_in_HSE06": {"in_words": "One Co lies on a 4-fold site of Al, with 4 N at 1.90 Å.", "atoms_as_element_x_y_z_spin": ["Co 0.00 0.00 0.00 3.17", "N 1.56 -0.90 -0.59 0.37", "N -1.56 -0.90 -0.59 0.37", "N 0.00 1.80 -0.59 0.37", "N 0.00 0.00 1.90 0.38"]}, "spin_on_all_atoms_by_element": {"HSE06": {"Al": 0.14, "Co": 3.17, "N": 1.69}, "DD-PBE0": {"Al": 0.14, "Co": 3.16, "N": 1.7}, "r²SCAN": {"Al": 0.17, "Co": 3.06, "N": 1.77}, "PBEsol": {"Al": 0.23, "Co": 2.91, "N": 1.85}, "PBEsol on the mesh": {"Al": 0.23, "Co": 2.91, "N": 1.85}}, "isotopes": {"⁵⁹Co": {"I": "7/2", "γ/2π_MHz/T": 10.077, "Q_barn": 0.42, "natural_abundance_percent": 100.0, "tests_on_radicals": {"with pure d spin": {"all_electron_a_in_HSE06_MHz": -307, "VASP's_error_percent": {"HSE06": 6, "r²SCAN": 34, "PBEsol": 7}}}}, "¹⁴N": {"I": "1", "γ/2π_MHz/T": 3.078, "Q_barn": 0.02044, "natural_abundance_percent": 99.632, "tests_on_radicals": {"with s-like spin": {"all_electron_a_in_HSE06_MHz": 127, "VASP's_error_percent": {"HSE06": 2, "r²SCAN": 13, "PBEsol": 5}}, "with pure p spin": {"all_electron_a_in_HSE06_MHz": 26.2, "VASP's_error_percent": {"HSE06": 6, "r²SCAN": 67, "PBEsol": 22}}, "VASP's_error_in_b_in_HSE06_percent": 3}}, "²⁷Al": {"I": "5/2", "γ/2π_MHz/T": 11.103, "Q_barn": 0.1466, "natural_abundance_percent": 100.0, "tests_on_radicals": {"with s-like spin": {"all_electron_a_in_HSE06_MHz": 640, "VASP's_error_percent": {"HSE06": -1, "r²SCAN": -5, "PBEsol": 0}}, "with pure p spin": {"all_electron_a_in_HSE06_MHz": -118, "VASP's_error_percent": {"HSE06": 4, "r²SCAN": 11, "PBEsol": -4}}, "VASP's_error_in_b_in_HSE06_percent": 0}}}, "about_the_shells": "No symmetry was imposed on the runs. The approximate point group has those of the crystal's operations that keep the nearby atoms within 0.07 Å (0.2 Å in a flexible network, if its bonds match), and the main spins and their couplings within 15%, in HSE06 or on a mesh if one was run. Spins and tensors are averaged over it, since the supercell and its k-point often have less symmetry than the defect. Where they split like nuclei by more than that, the group found is too low. A shell is the nuclei of one element that lie about as far from the defect's middle and whose principal values match within about 5% of the largest, by symmetry or by chance. Its values are their mean, and its place, neighbours and axis are those of one of them. Only the defect's own atoms, those with the most spin and the most strongly coupled are given, and none that lies nearly as close to the defect's image in the next cell. The values are for one frozen structure, whose spin can be gathered on fewer atoms than ESR finds. A real centre that hops or tunnels between like distortions shows their average, and one on another of the host's sites may differ.", "approximate_point_group": "C3v", "shells": [{"nucleus": "⁵⁹Co", "count": 1, "role": "the defect's own and the one with the most spin in HSE06", "place_Å": "0.00 0.00 0.00", "neighbours": "4 N at 1.90 Å", "spin_on_each_atom": {"HSE06": 3.17, "DD-PBE0": 3.16, "r²SCAN": 3.06, "PBEsol": 2.913, "PBEsol on the mesh": 2.913}, "spin_in_its_sphere_in_HSE06": {"s": -0.008, "p": 0.139, "d": 3.017}, "isotropic_a_MHz": {"HSE06": -140, "DD-PBE0": -138, "r²SCAN": -106, "PBEsol": -88.0, "PBEsol on the mesh": -87.9}, "core's_part_of_a_in_HSE06_MHz": -155, "axial_b_MHz": {"HSE06": 0.84, "DD-PBE0": 0.83, "r²SCAN": 0.58, "PBEsol": 0.61, "PBEsol on the mesh": 0.49}, "principal_values_in_HSE06_MHz": [-141, -141, -138], "axis_of_b_in_HSE06": "0.00 0.00 1.00", "quadrupole_coupling_eQVzz/h_MHz": {"HSE06": 13.7, "DD-PBE0": 13.5, "r²SCAN": 11.9, "PBEsol": 10.2, "PBEsol on the mesh": 9.2}, "η_in_HSE06": 0.0}, {"nucleus": "¹⁴N", "count": 4, "place_Å": "0.00 0.00 1.90", "from_the_nearest_atom_with_the_most_spin_Å": 1.9, "neighbours": "1 Co at 1.90 Å and 3 Al at 1.92 Å", "spin_on_each_atom": {"HSE06": 0.373, "DD-PBE0": 0.374, "r²SCAN": 0.375, "PBEsol": 0.374, "PBEsol on the mesh": 0.373}, "spin_in_its_sphere_in_HSE06": {"s": 0.015, "p": 0.255}, "isotropic_a_MHz": {"HSE06": 5.98, "DD-PBE0": 5.89, "r²SCAN": 7.54, "PBEsol": 4.59, "PBEsol on the mesh": 4.71}, "core's_part_of_a_in_HSE06_MHz": -3.86, "axial_b_MHz": {"HSE06": 1.96, "DD-PBE0": 1.93, "r²SCAN": 1.61, "PBEsol": 1.25, "PBEsol on the mesh": 1.24}, "principal_values_in_HSE06_MHz": [9.9, 4.05, 3.99], "axis_of_b_in_HSE06": "0.00 0.00 1.00", "quadrupole_coupling_eQVzz/h_MHz": {"HSE06": 1.23, "DD-PBE0": 1.21, "r²SCAN": 0.87, "PBEsol": 0.63, "PBEsol on the mesh": 0.62}, "η_in_HSE06": 0.01}, {"nucleus": "²⁷Al", "count": 3, "place_Å": "-1.55 -0.90 -2.53", "from_the_nearest_atom_with_the_most_spin_Å": 3.1, "neighbours": "4 N at 1.88 to 1.94 Å", "spin_on_each_atom": {"HSE06": 0.011, "DD-PBE0": 0.012, "r²SCAN": 0.013, "PBEsol": 0.017, "PBEsol on the mesh": 0.017}, "spin_in_its_sphere_in_HSE06": {"s": 0.001, "p": 0.004, "d": 0.004}, "isotropic_a_MHz": {"HSE06": 1.16, "DD-PBE0": 1.29, "r²SCAN": 1.39, "PBEsol": 2.3, "PBEsol on the mesh": 2.29}, "axial_b_MHz": {"HSE06": 0.88, "DD-PBE0": 0.89, "r²SCAN": 0.92, "PBEsol": 1.01, "PBEsol on the mesh": 1.01}, "principal_values_in_HSE06_MHz": [2.92, 0.48, 0.08], "axis_of_b_in_HSE06": "0.24 0.14 0.96", "quadrupole_coupling_eQVzz/h_MHz": {"HSE06": 6.4, "DD-PBE0": 6.42, "r²SCAN": 6.21, "PBEsol": 6.19, "PBEsol on the mesh": 6.16}, "η_in_HSE06": 0.07}, {"nucleus": "²⁷Al", "count": 6, "place_Å": "1.58 2.70 0.01", "from_the_nearest_atom_with_the_most_spin_Å": 3.13, "neighbours": "4 N at 1.88 to 1.92 Å", "spin_on_each_atom": {"HSE06": 0.011, "DD-PBE0": 0.012, "r²SCAN": 0.013, "PBEsol": 0.017, "PBEsol on the mesh": 0.017}, "spin_in_its_sphere_in_HSE06": {"s": 0.001, "p": 0.004, "d": 0.004}, "isotropic_a_MHz": {"HSE06": 1.06, "DD-PBE0": 1.19, "r²SCAN": 1.29, "PBEsol": 2.24, "PBEsol on the mesh": 2.54}, "axial_b_MHz": {"HSE06": 0.81, "DD-PBE0": 0.82, "r²SCAN": 0.84, "PBEsol": 0.91, "PBEsol on the mesh": 0.9}, "principal_values_in_HSE06_MHz": [2.68, 0.42, 0.07], "axis_of_b_in_HSE06": "0.74 0.64 0.22", "quadrupole_coupling_eQVzz/h_MHz": {"HSE06": 3.89, "DD-PBE0": 3.89, "r²SCAN": 3.7, "PBEsol": 3.67, "PBEsol on the mesh": 3.66}, "η_in_HSE06": 0.63}, {"nucleus": "²⁷Al", "count": 3, "place_Å": "1.58 -0.91 2.50", "from_the_nearest_atom_with_the_most_spin_Å": 3.1, "neighbours": "4 N at 1.88 to 1.92 Å", "spin_on_each_atom": {"HSE06": 0.01, "DD-PBE0": 0.01, "r²SCAN": 0.012, "PBEsol": 0.016, "PBEsol on the mesh": 0.016}, "spin_in_its_sphere_in_HSE06": {"p": 0.004, "d": 0.004}, "isotropic_a_MHz": {"HSE06": -0.47, "DD-PBE0": -0.39, "r²SCAN": -0.4, "PBEsol": 0.2, "PBEsol on the mesh": 0.33}, "axial_b_MHz": {"HSE06": 0.85, "DD-PBE0": 0.86, "r²SCAN": 0.88, "PBEsol": 0.96, "PBEsol on the mesh": 0.95}, "principal_values_in_HSE06_MHz": [-1.57, 1.22, -1.07], "axis_of_b_in_HSE06": "0.76 -0.44 0.49", "quadrupole_coupling_eQVzz/h_MHz": {"HSE06": 4.24, "DD-PBE0": 4.26, "r²SCAN": 4.07, "PBEsol": 4.09, "PBEsol on the mesh": 4.04}, "η_in_HSE06": 0.48}, {"nucleus": "¹⁴N", "count": 9, "place_Å": "1.55 -0.89 4.39", "from_the_nearest_atom_with_the_most_spin_Å": 4.74, "neighbours": "4 Al at 1.89 Å", "spin_on_each_atom": {"HSE06": 0.013, "DD-PBE0": 0.013, "r²SCAN": 0.015, "PBEsol": 0.016, "PBEsol on the mesh": 0.015}, "spin_in_its_sphere_in_HSE06": {"s": 0.001, "p": 0.01}, "isotropic_a_MHz": {"HSE06": 0.28, "DD-PBE0": 0.28, "r²SCAN": 0.38, "PBEsol": 0.28, "PBEsol on the mesh": 0.34}, "core's_part_of_a_in_HSE06_MHz": -0.14, "axial_b_MHz": {"HSE06": 0.2, "DD-PBE0": 0.2, "r²SCAN": 0.21, "PBEsol": 0.22, "PBEsol on the mesh": 0.2}, "principal_values_in_HSE06_MHz": [0.68, 0.08, 0.08], "axis_of_b_in_HSE06": "0.47 -0.27 0.84", "quadrupole_coupling_eQVzz/h_MHz": {"HSE06": 0.13, "DD-PBE0": 0.12, "r²SCAN": 0.12, "PBEsol": 0.12, "PBEsol on the mesh": 0.11}, "η_in_HSE06": 0.24}, {"nucleus": "²⁷Al", "count": 1, "place_Å": "0.00 0.00 4.99", "from_the_nearest_atom_with_the_most_spin_Å": 4.99, "neighbours": "4 N at 1.89 Å", "spin_on_each_atom": {"HSE06": 0.0, "DD-PBE0": 0.0, "r²SCAN": 0.0, "PBEsol": 0.001, "PBEsol on the mesh": 0.001}, "isotropic_a_MHz": {"HSE06": 0.19, "DD-PBE0": 0.2, "r²SCAN": 0.15, "PBEsol": 0.15, "PBEsol on the mesh": 0.12}, "axial_b_MHz": {"HSE06": 0.16, "DD-PBE0": 0.16, "r²SCAN": 0.16, "PBEsol": 0.16, "PBEsol on the mesh": 0.16}, "principal_values_in_HSE06_MHz": [0.52, 0.03, 0.03], "axis_of_b_in_HSE06": "0.00 0.00 1.00", "quadrupole_coupling_eQVzz/h_MHz": {"HSE06": 0.83, "DD-PBE0": 0.83, "r²SCAN": 0.86, "PBEsol": 0.86, "PBEsol on the mesh": 0.82}, "η_in_HSE06": 0.0}, {"nucleus": "¹⁴N", "count": 1, "place_Å": "0.00 0.00 -3.08", "from_the_nearest_atom_with_the_most_spin_Å": 3.08, "neighbours": "4 Al at 1.88 to 1.91 Å", "spin_on_each_atom": {"HSE06": 0.003, "DD-PBE0": 0.003, "r²SCAN": 0.005, "PBEsol": 0.009, "PBEsol on the mesh": 0.009}, "spin_in_its_sphere_in_HSE06": {"s": -0.001, "p": 0.003}, "isotropic_a_MHz": {"HSE06": -0.36, "DD-PBE0": -0.36, "r²SCAN": -0.27, "PBEsol": -0.17, "PBEsol on the mesh": -0.17}, "core's_part_of_a_in_HSE06_MHz": -0.05, "axial_b_MHz": {"HSE06": 0.14, "DD-PBE0": 0.14, "r²SCAN": 0.14, "PBEsol": 0.14, "PBEsol on the mesh": 0.14}, "principal_values_in_HSE06_MHz": [-0.51, -0.51, -0.08], "axis_of_b_in_HSE06": "0.00 0.00 1.00", "quadrupole_coupling_eQVzz/h_MHz": {"HSE06": 0.0, "DD-PBE0": -0.01, "r²SCAN": -0.02, "PBEsol": -0.04, "PBEsol on the mesh": -0.06}}], "agreement_between_methods": {"about": "Each is against HSE06. The overlap is 1 − Σ|s − s′|/Σ(|s| + |s′|) over all atoms, and is 1 where their spins are the same. The counts and the mean are over the shells above that have a principal value of 5 MHz or more in HSE06, and the mean is of the changes' sizes, in the principal value whose axis lies nearest to that of HSE06's largest. DD-PBE0 has nearly HSE06's share of exact exchange in this host, so their agreement is little test.", "DD-PBE0": {"overlap_of_the_atoms'_spins": 1.0, "shells_with_the_same_sign_of_a": "2 of 2", "same_strongest_shell": true, "mean_change_in_the_largest_principal_value_percent": 1}, "r²SCAN": {"overlap_of_the_atoms'_spins": 0.98, "shells_with_the_same_sign_of_a": "2 of 2", "same_strongest_shell": true, "mean_change_in_the_largest_principal_value_percent": 16}, "PBEsol": {"overlap_of_the_atoms'_spins": 0.95, "shells_with_the_same_sign_of_a": "2 of 2", "same_strongest_shell": true, "mean_change_in_the_largest_principal_value_percent": 33}}, "host_crystal": {"space_group": "P6_3mc", "primitive_cell_Å": ["3.1071 0.0000 0.0000", "-1.5536 2.6908 0.0000", "0.0000 0.0000 4.9789"], "supercell_matrix": [[-4, 0, 0], [1, -2, 2], [2, 5, 0]], "nearest_image_Å": 12.4}, "run_times": ["a rough start in PBEsol or PBEsol+U, an HSE06 relaxation, and the couplings in HSE06 and then in the three other methods, and in PBEsol on a mesh, in VASP (160 atoms): 5,485 s on 16 vCPUs (AMD EPYC).", "a rough start in PBEsol or PBEsol+U and an HSE06 relaxation of the other state, in VASP (160 atoms): 7,466 s on 16 vCPUs (Intel Xeon)."]}